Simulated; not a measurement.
{"formula": "Ba4Sb6O19", "space_group": "I23", "property": "point defect", "of": {"defect": "Cl on O's site", "site": ["O", "2a", 0, 0, 0]}, "method": {"name": "r²SCAN supercell at one k-point, searched from several starting structures in PBEsol, relaxed in VASP, given its energies by single points in our DFT code, corrected for its size, and set against HSE06's band edges", "program": "VASP 6.6.1 for the supercells' structures, with our DFT code for their energies, our DFT code for the band edges and the permittivity, and pydefect 0.10.1 for the correction", "known_error": "Twenty donors' levels were 0.15 eV from measured ones on average, but the seven deeper than 0.1 eV were 0.4 off and the worst 1.4; formation energies were 0.5 eV off for Schottky and Frenkel pairs, nearly all in halides, and a like calculation of neutral oxygen vacancies was 0.8 eV off. All those tests but the oxygen vacancies' had VASP's energies for the supercells, and not our DFT code's. The cells weren't relaxed again in our DFT code, which would usually change the energies only slightly."}, "notes": ["The remaining notes are on the crystal's structure and ground state.", "The gap in r²SCAN is typically 20 to 30% too narrow, by our tests."], "caution": "Some of these results are doubtful; see the notes after them.", "structure": {"cell": {"a": 9.558}, "sites": [["Ba", "8c", 0.1518, 0.1518, 0.1518], ["Sb", "12e", 0.1596, 0.5, 0], ["O", "2a", 0, 0, 0], ["O", "12d", 0.363, 0, 0], ["O", "24f", 0.0179, 0.2907, 0.6575]], "relaxed_in": "r²SCAN", "starting_structure": "a calculated one from the Alexandria database"}, "values": {"host_band_gap_eV": 2.78, "stable_charges": [1, 0], "further_charges_may_be_stable": true, "transition_levels": [{"charges": "+1/0", "above_valence_band_eV": 2.73, "below_conduction_band_eV": 0.05, "kind": "shallow donor"}], "formation_energy_with_fermi_level_at_valence_band_top_eV": {"+1": -2.0, "0": 0.73}, "formation_energy_with_fermi_level_in_mid_gap_eV": -0.61, "growth_for_these_energies": {"favours_the_defect": "most", "chemical_potentials_from_elements_at_0_K_eV": {"Cl": -2.55, "O": -2.22}, "in_equilibrium_with": ["solid BaSb₂O₆ from the Materials Project", "solid Ba₂Sb₂O₅ from the Materials Project", "solid Ba₃SbO₃Cl₃ (structure by analogy)"]}}, "ground_state": {"method": "r²SCAN", "program": "our DFT code", "energy_above_hull_meV_per_atom": 0, "magnetic_order": "none"}, "notes_on_the_results": {"notes": ["Charges from +1 to −1 were calculated, in a supercell of 58 atoms whose images lie 9.6 Å apart. There, at one k-point, VASP relaxed nine defect structures with PBEsol, and then, with r²SCAN, the best at each charge that the defect held. A relaxation stops, often at its first step in the second functional, once it is predicted to gain under 4 meV more in the first or 8 meV in the second, and that gain is counted. One that runs out of steps may have up to 50 meV left. The size correction (after Kumagai and Oba) uses a static permittivity of 10.2. Of three sites it is on the one that is lowest at a charge of +1, by 3.15 and 3.19 eV in PBEsol. Its other charges were started only there, and on another site its levels may differ.", "Aligned by the mean electrostatic potential, HSE06's valence-band top lies 0.72 eV below r²SCAN's, and its conduction-band bottom 0.32 eV above r²SCAN's, whose gap is 1.74 eV with the supercell's settings. These values leave out spin–orbit coupling, which narrows the ground state's gap by 0.02 eV. Unless it is said below, a deep level stays put while those edges move, so its depth changes by that edge's shift.", "The formation energies and levels are from single points in our DFT code with r²SCAN, at the same k-point, on the structures that VASP relaxed: the perfect cell's and the defect's at a charge of +1. The elements' energies are our DFT code's too, as the chemical potentials are. The structures, the spins, the orbitals that decide which states count and the band masses are VASP's. So are r²SCAN's own gap and band edges above.", "The level (+1/0) is shallow: no deeper state of its electron was found by a search that began in PBEsol, and a hydrogen-like model with a calculated band mass of 0.39 free-electron masses binds it by roughly 0.052 eV.", "At a charge of +1, it has 4 Ba at 2.93 Å and 6 O at 3.47 Å, where O had 4 Ba at 2.51 Å and 6 O at 3.47 Å.", "At a charge of −1 each of the search's usual starting structures that settled in PBEsol left the extra electrons in its conduction band, which lies too low, or just below it, in an orbital that reaches far from the defect. In the perfect supercell, the best of nine other k-points puts the lowest empty level 1.06 eV higher than the usual one does. So three distorted starting structures were relaxed again at that k-point, whose total energies can't be set against the usual one's. None gave a settled structure with those electrons localised below the usual k-point's conduction band. A DX centre isn't ruled out.", "Cl₂ and O₂ are taken as no richer than at 1000 K and 1 bar, and all else is at 0 K. With the Fermi level less than 2.00 eV above the valence-band top its energy is below zero, so it would form until it had pushed the Fermi level back.", "Only the nearest neighbours are listed, so longer bonds may be left out. HSE06 often makes so wide a gap too narrow, by a few tenths of an eV or, in the widest, by over 2 eV, so levels may lie further from one edge or both than is given, and one just inside the true gap may be missed. The edges' error also passes into the formation energies of charged states, and of those with a shallow or localised carrier."]}, "run_times": {"this_property": ["Our DFT code, HSE06 single point (29 atoms, 3×3×3 k-mesh): 60 s on 16 vCPUs (Intel Xeon).", "Our DFT code, r²SCAN single point with band energies (29 atoms, 4×4×4 k-mesh, bands at 4 k-points): 27 s on 4 vCPUs (Intel Xeon).", "Our DFT code, r²SCAN DFPT Γ-point phonons, permittivity and Born charges with their ground state (29 atoms, 32 k-points, 32-point k-mesh for the field's response in a reduced basis): 14 min on 16 vCPUs (Intel Xeon).", "pydefect, finite-size charge corrections, 12 runs: 2 to 4 s each on 4 vCPUs (AMD EPYC), summing to 39 s.", "Our DFT code, r²SCAN single point, 2 runs (58 atoms, 1 k-point): 43 s (charged cell) and 56 s on 4 vCPUs (Intel Xeon).", "Its runs, timed or not, include those on the perfect crystal, and any on an element, but not those behind its hull of competing phases."]}}